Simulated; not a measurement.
{"formula": "Ba3(Te2O5)(TeO3)Br2", "space_group": "Pnma", "property": "Bader charges", "method": {"name": "r²SCAN, with Bader's analysis of the density", "program": "our DFT code", "known_error": "In our tests on over 100 crystals, our DFT code's and VASP's mean charges of an element differed by 0.01 e in the median, and by about 0.3 e at most, in perchlorates, where our DFT code's match a calculation with all the electrons."}, "notes": ["Sites are numbered by element in the order of the structure's list, and are given only where an element's atoms differ by 0.05 e or more.", "A Bader charge is not an oxidation state: in a salt it's usually smaller, and in an alloy it also counts how the atoms share the space.", "Our own script averages the atoms' charges, and gives any maximum of the density on a bond between two like atoms of a non-metal or metalloid to those atoms.", "The values leave out spin–orbit coupling.", "The remaining notes are on the crystal's structure and ground state.", "The gap in r²SCAN is typically 20 to 30% too narrow, by our tests."], "values": {"mean_charges_e": {"Ba": 1.65, "Te": 2.25, "Br": -0.76, "O": -1.27}, "charges_of_unlike_sites_e": {"Te1": 2.22, "Te2": 2.3, "Te3": 2.25}, "mean_basin_volumes_Å3": {"Ba": 25.0, "Te": 21.0, "Br": 38.6, "O": 16.5}}, "structure": {"cell": {"a": 12.704, "b": 5.981, "c": 18.244}, "sites": [["Ba", "4c", 0.0405, 0.25, 0.1969], ["Ba", "4c", 0.3559, 0.25, 0.0825], ["Ba", "4c", 0.3721, 0.25, 0.5159], ["Te", "4c", 0.1292, 0.25, 0.8932], ["Te", "4c", 0.2557, 0.25, 0.7024], ["Te", "4c", 0.4589, 0.25, 0.8425], ["Br", "4c", 0.0977, 0.25, 0.5031], ["Br", "4c", 0.2507, 0.25, 0.3165], ["O", "4c", 0.197, 0.25, 0.9835], ["O", "4c", 0.3998, 0.25, 0.7428], ["O", "8d", 0.0339, 0.0172, 0.9118], ["O", "8d", 0.0451, 0.0129, 0.6811], ["O", "8d", 0.2098, 0.5196, 0.139]], "relaxed_in": "r²SCAN", "starting_structure": "a calculated one from the Materials Project"}, "ground_state": {"method": "r²SCAN", "program": "our DFT code", "energy_above_hull_meV_per_atom": 0, "magnetic_order": "none"}, "run_times": {"this_property": ["Our DFT code, r²SCAN single point with Bader charges (64 atoms, 36 k-points): 1.9 min on 16 vCPUs (Intel Xeon)."]}}